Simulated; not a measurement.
{"formula": "Sr2GdRuO6", "space_group": "C2/m", "property": "magnetic ordering temperature, exchange couplings and magnons", "method": {"name": "r²SCAN linear response, with a classical Monte Carlo", "program": "The DFT code and UppASD 6.0.2", "known_error": "On insulators it came within a fifth of the measured ordering temperature for 10 of 16 in our first test, but within a quarter for only 3 of 11 in a second, where it gave 0.5 to 5 times the measured one."}, "notes": ["These values belong to the calculated collinear order, which may well not be the real one, and another order would have others.", "The spins are turned slightly, with all the electrons free to relax, and the energy is mapped on E = −Σ J e·e over pairs of unit vectors, so a positive J favours parallel spins.", "The response is on a k-mesh of 64 points, with 212 empty bands and a smearing of 0.05 eV.", "The model leaves out anisotropy, which can hold a collinear order against a small gain.", "The Curie–Weiss temperature is much rougher than an ordering temperature, and can have the wrong sign where couplings compete.", "A coupling's neighbours are the number of such pairs that an atom of its first site has, on average.", "An element's sites are numbered as they come in the structure.", "The remaining notes are on the crystal's structure and ground state.", "A real form can lie above another if it is made at high pressure or temperature. DFT can also misrank two forms, as r²SCAN puts rutile above anatase, and hcp Co above bcc.", "r²SCAN can choose the wrong magnetic order, or give one to a crystal that really has none."], "caution": "Some of these results are doubtful; see the notes after them.", "structure": {"cell": {"a": 9.981, "b": 5.8, "c": 5.873, "beta": 124.83}, "sites": [["Sr", "4i", 0.2463, 0, 0.7342], ["Gd", "2a", 0, 0, 0], ["Ru", "2d", 0, 0.5, 0.5], ["O", "4i", 0.27, 0, 0.1867], ["O", "8j", 0.0468, 0.2642, 0.317]], "relaxed_in": "r²SCAN", "starting_structure": "a calculated one from the Materials Project"}, "values": {"neel_temperature_K": null, "mean_field_temperature_K": null, "curie_weiss_temperature_K": -115, "model_keeps_the_order": false, "magnon_bandwidth_meV": null, "mean_spins_with_what_they_induce_μB": {"Gd": 6.96, "Ru": 2.89}, "chief_couplings": [{"pair": "Gd–Ru", "distance_Å": 4.1, "neighbours": 2, "spins": "opposed", "J_meV": -5.3}, {"pair": "Gd–Ru", "distance_Å": 4.13, "neighbours": 4, "spins": "half opposed", "J_meV": -5.21}, {"pair": "Ru–Ru", "distance_Å": 5.77, "neighbours": 4, "spins": "half opposed", "J_meV": -4.64}, {"pair": "Ru–Ru", "distance_Å": 5.8, "neighbours": 2, "spins": "opposed", "J_meV": -5.51}, {"pair": "Ru–Ru", "distance_Å": 5.86, "neighbours": 6, "spins": "67% opposed", "J_meV": {"from": -4.64, "to": -2.94}}]}, "ground_state": {"method": "r²SCAN", "program": "dft", "energy_above_hull_meV_per_atom": 6, "magnetic_order": "antiferromagnetic"}, "notes_on_the_results": {"notes": ["In this calculation it is an insulator. The moments on O1 (0.11 μB) and O2 (0.11 μB) count as induced, and not as spins.", "All of one atom's couplings add up to: Gd +10.3, Ru +23.7 meV. In such a sum each counts as positive where it favours this order. The model fades them out between 7 and 14 Å, and each sum is of the faded ones, though the chief couplings are given whole. Pairs that the crystal's symmetry relates have different couplings in this order, which no Heisenberg model on a rigid lattice would give. The couplings are therefore averaged, and then add up to: Gd +10.3, Ru +28.0 meV. In the model, parallel spins lie 38 meV per spin above this order, with the structure held.", "Cooled in UppASD, the model ends in a spiral or canted state, 0.35 meV per spin below this order. That gain is 3.6% of the cooled state's energy. In that state the Gd–Ru pairs at 4.10 Å that are opposed in this order have a mean cosine of +0.48, and the Gd–Ru pairs at 4.13 Å that are parallel in this order have a mean cosine of −0.89. That is for the averaged couplings. With those that were calculated, a small turn lowers this order's energy markedly, so a canted state or another order may lie lower.", "In a classical Monte Carlo (UppASD) the cooled state orders at 44 K, against 90 K in mean field. Since that state isn't the collinear order that was calculated, neither of its temperatures is given as a value. Couplings from small turns may not hold so far from the calculated order, so they suggest only that turning some spins would lower it.", "In our tests this response put near neighbours' couplings up to about 4 meV too far in favour of the order that it started from. With couplings as weak as these, that can decide whether the order is stable, and raise its temperature and its magnons' energies and speeds.", "With the same couplings, quantum spins that all had one S would have mean-field and Curie–Weiss temperatures (S + 1)/S times as large as these classical ones. But the model's moments differ in size, and if the real spins do too, no such factor holds.", "The remaining notes are on the crystal's structure and ground state.", "The crystal lies 6 meV per atom above another structure of this formula, one from the Materials Project in space group P2_1/c.", "Without a U, the gap in r²SCAN of a compound with moments on an open d shell can be several times too narrow.", "The ground state leaves out spin–orbit coupling, which is strong on Ru, and can change or remove the moments, and with them the order and any gap."]}, "run_times": {"this_property": ["r²SCAN single point (20 atoms, 60 k-points, spin-polarised, light settings): 10 s on 16 vCPUs (AMD EPYC).", "r²SCAN single point with exchange couplings (20 atoms, 64 k-points, spin-polarised): 5.6 min on 16 vCPUs (AMD EPYC).", "UppASD, classical Heisenberg Monte Carlo temperature scan with the model's ground state (4 spins and 340 couplings per cell, supercells of some thousands of spins): 32 s on 16 vCPUs (AMD EPYC).", "Together these used 1.7 vCPU-hours."]}}